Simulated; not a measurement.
{"property": "adsorption energy", "adsorbate": "Si2Cl6", "adsorbate_name": "hexachlorodisilane", "adsorbate_formula": "Cl6Si2", "surface": "bare wurtzite ZnO(10-10)", "series": ["Adsorption of Si2Cl6 on the bare nonpolar faces of hexagonal semiconductors, changing the compound", "Adsorption of Si2Cl6 on bare oxides, changing the oxide", "Adsorption of Si2Cl6 on wurtzite ZnO(10-10), changing how the surface is ended"], "definition": "The energy of the slab with one adsorbate, less those of the relaxed clean slab and the free adsorbate, so that a negative one means binding. It has no zero-point, thermal or spin–orbit term.", "method": "Plane-wave PAW DFT, with a dipole correction and Gaussian smearing of 0.01 eV, extrapolated to none. r²SCAN+rVV10 relaxed the slabs at a cutoff of 570 eV with the Γ point. rev-vdW-DF2, RPBE-D3, HSE06-D3 and ωB97M-V are self-consistent single points on those structures, at 510 eV (570 for ωB97M-V). D3 is the dftd3 library's, with zero damping for RPBE and Becke–Johnson damping for HSE06. The free adsorbate is in a box, at Γ. The DFT code's cutoffs are the middle of a smooth edge, and its single points have its search for lower electronic states. The slab's runs have no spin, and that with the adsorbate was tested for a magnetic state.", "slab": "The slab was cut from the bulk crystal, with 4 bilayers, of which the lowest 2 are held. Its back is bare and relaxed. Its cell has 64 Zn and 64 O, and one adsorbate on one side, which is 0.75 per nm².", "search": "The learned potential PET-MAD with D3 and another learned potential proposed poses from 240 starts and 48 further moves. DFT took a few steps in 12 trials, and went on to relax 2. The search was for the whole molecule, and didn't look for its reactions, whose products may lie much lower. Starts were put in contact, so a barrier may lie between the gas and a structure here.", "known_errors": "Against 25 measured energies of small molecules on bare MgO, TiO₂ and ZnO, r²SCAN+rVV10 passed our check. It missed them by 0.12 eV on average (20% of their mean), always binding too strongly, and changes between like cases by 0.08 eV (23%). The other methods' errors in the energies were 9% in rev-vdW-DF2, 17% in RPBE-D3, 24% in HSE06-D3 and 19% in ωB97M-V. None of those adsorbates had Cl or Si, so this case counts as unchecked. In 76 adsorptions of molecules on silicon and, less often, its oxide and nitride, mostly weak ones, the mean differences from our values corrected to CCSD(T) were 8% (0.05 eV) for r²SCAN+rVV10, 10% for rev-vdW-DF2, 12% for ωB97M-V, 15% for RPBE-D3 and 17% for HSE06-D3. In 70 random cases, two searches that were at least as thorough as this one differed by over 0.05 eV in five (by up to 1.2 eV, or about 50%), and in a sixth only one of them found a minimum with the molecule whole. So a lower structure is missed in a few per cent or more. In 25 cases, 1.3 to 2 times the area moved the energy by 0.02 eV on average (1%), and 0.19 at most. In 27 cases on nine crystalline faces, a slab half as thick again moved it by 0.01 eV on average (1%) and 0.08 at most, but on rutile TiO₂(110) the thickness moved it by up to 0.3 eV (12%).", "adsorption_energy_eV": {"r²SCAN+rVV10": -2.27, "rev-vdW-DF2": -1.89, "RPBE-D3": -1.93, "HSE06-D3": -2.5, "ωB97M-V": -2.41}, "agreement": "The 5 functionals agree on the sign. They span 0.61 eV, or 27% of r²SCAN+rVV10's value.", "lower_product_from_another_start": {"about": "So in r²SCAN+rVV10 the whole adsorbate is at best metastable. The barrier to this wasn't calculated and may be high, and other products may lie lower.", "binding": "It is split into Cl5Si2 (bonded to the surface's O and Zn) and Cl (bonded to the surface's Zn). Within the adsorbate 1 Si–Cl bond opened. Within the slab 1 Zn–O bond opened and 1 Zn–O bond formed.", "energy_from_the_same_zero_eV": {"r²SCAN+rVV10": -3.9, "rev-vdW-DF2": -3.35, "RPBE-D3": -3.35, "HSE06-D3": -4.2, "ωB97M-V": -4.16}}, "log10_of_the_desorption_rate_per_s": {"about": "Only an estimate, which takes the binding energy for the barrier. Its prefactor of 1e16 per second is assumed, and could be off by two or three powers of ten. Each 0.1 eV of error in the energy is about another, and r²SCAN+rVV10 mostly binds too strongly, so the true rate is probably higher, and may lie outside the range. A reaction may come first.", "150 °C": {"r²SCAN+rVV10": -11, "range_over_the_functionals": [-14, -7]}, "300 °C": {"r²SCAN+rVV10": -4, "range_over_the_functionals": [-6, -1]}}, "in_r²SCAN+rVV10": {"geometry": {"about": "A bond here is a distance within 0.4 Å of the sum of two covalent radii, or 0.3 Å with H.", "binding": "1 of its Si is bonded to 1 O of the surface; 3 of its Cl are each bonded to 1 Zn of the surface.", "bonds_to_the_surface": {"adsorbate Si (which had bonds to 3 Cl and 1 Si) to surface O (which had bonds to 3 Zn)": {"ang": [1.67], "bond_index_ICOBI": [0.77]}, "adsorbate Cl (which had bonds to 1 Si) to surface Zn (which had bonds to 3 O)": {"ang": [2.31, 2.46, 2.47], "bond_index_ICOBI": [0.23, 0.15, 0.17]}}, "height_of_its_lowest_Cl_over_the_outermost_O_ang": 1.82, "its_most_changed_bonds_free_and_adsorbed_ang": {"Si–Cl": [[2.034, 2.372], [2.034, 2.124], [2.033, 2.115], [2.033, 2.1]], "Si–Si": [[2.327, 2.409]]}, "largest_move_in_the_slab_but_for_H_ang": {"Zn": 0.39}, "shortest_distance_to_its_periodic_images_ang": 4.84}, "parts_of_the_energy_eV": {"straining_the_slab": 1.44, "straining_the_adsorbate": 3.47, "between_its_periodic_images_without_the_slab": -0.02, "joining_the_two_in_those_shapes": -7.16}, "rVV10's_term_within_the_whole_eV": -0.71, "bader_charges_e": {"net_on_the_adsorbate's_atoms": 0.19, "at_its_closest_bonds_before_and_after": {"adsorbate Si (which had bonds to 3 Cl and 1 Si)": [2.27, 2.82], "surface O (which had bonds to 3 Zn)": [-1.24, -1.51], "adsorbate Cl (which had bonds to 1 Si)": [-0.76, -0.68], "surface Zn (which had bonds to 3 O)": [1.25, 1.26]}}, "dipole_of_the_free_adsorbate_debye": 0.0, "shift_of_the_vacuum_level_on_adsorption_eV": 0.15, "structure": {"about": "In Å, from the slab's nearest atom, with z along the outward normal.", "cell_ang": [[12.903, 0.0, 0.0], [0.0, 10.392, 0.0], [0.0, 0.0, 30.0]], "adsorbate": ["Si 0.20 0.36 1.61", "Cl 1.32 -1.75 4.50", "Si 1.27 -1.63 2.47", "Cl 0.10 -3.24 1.75", "Cl 3.22 -2.29 1.94", "Cl -0.95 2.43 1.50", "Cl 1.87 1.50 2.18", "Cl -1.40 -0.25 2.81"], "nearest_atoms_of_the_slab": ["O 0.00 0.00 0.00", "Zn -0.10 3.40 -0.42", "Zn 3.20 -1.84 -0.47", "Zn -0.05 -2.02 -0.40", "O -0.06 -5.14 -0.49", "O -1.65 2.61 -1.41", "Zn 1.64 0.68 -1.25", "O 3.17 0.03 -0.39", "Zn -1.71 0.70 -1.18", "Zn -3.23 3.41 -0.65", "O 1.57 -2.53 -1.27", "Zn 1.58 -4.54 -1.20", "O -1.66 -2.54 -1.26", "O 4.79 -2.59 -1.28", "Zn 3.13 3.40 -0.62", "O -3.24 0.04 -0.30", "O 1.50 2.61 -1.26", "O 3.17 -5.17 -0.34", "Zn -1.69 -4.54 -1.22"]}}, "orbital_levels_from_the_vacuum_eV": {"about": "A thin slab's edges differ from a thick crystal's, and may be those of either face. An empty level within 1.2 eV of the vacuum is left out.", "r²SCAN+rVV10": {"clean_slab_over_the_whole_zone": {"highest_filled": -5.9, "lowest_empty": -4.64}, "free_adsorbate": {"highest_filled": -7.79, "lowest_empty": -1.72}, "with_the_adsorbate_on_the_mesh": {"highest_filled": -6.06, "lowest_empty": -4.75, "shares_of_those_on_the_adsorbate": [0.0, 0.02]}}, "HSE06": {"clean_slab_over_the_whole_zone": {"highest_filled": -6.7, "lowest_empty": -4.16}, "free_adsorbate": {"highest_filled": -8.34, "lowest_empty": -1.53}, "with_the_adsorbate_on_the_mesh": {"highest_filled": -6.94, "lowest_empty": -4.34, "shares_of_those_on_the_adsorbate": [0.0, 0.01]}}}, "runs_below": "They are those on the slab with its adsorbate, and any that ran out of memory. The references' had like inputs, and are left out with their warnings. The first steps were stopped after six on purpose, which the DFT code can call a failure.", "run_times": ["relaxations with a learned potential, and not DFT (136 atoms): 18 s on one shared H100.", "search for poses with the learned potential PET-MAD-S 1.6.0 and D3 (136 atoms): 1,348 s on 16 vCPUs (AMD EPYC).", "r²SCAN+rVV10 first steps from several poses in the DFT code, 4 runs (136 atoms): 147 to 350 s each on 8 vCPUs (AMD EPYC, Intel Xeon).", "r²SCAN+rVV10 relaxation, 2 runs (136 atoms): 138 to 216 s each on 8 vCPUs (Intel Xeon).", "r²SCAN+rVV10 single point, 2 runs (136 atoms): 339 to 536 s each on 8 vCPUs (Intel Xeon).", "rev-vdW-DF2 and RPBE single points, 2 runs (136 atoms): 67 to 103 s each on 8 vCPUs (Intel Xeon).", "HSE06 single point, 2 runs (136 atoms): 548 to 912 s each on 8 vCPUs (AMD EPYC, Intel Xeon).", "ωB97M-V single point, 2 runs (136 atoms): 1,518 to 2,433 s each on 8 vCPUs (AMD EPYC, Intel Xeon)."]}